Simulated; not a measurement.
{"material": "amorphous B₆₁Si₂₈Zr₁₁ oxide", "nominal_atomic_percent": {"B": 22.63, "O": 62.89, "Si": 10.39, "Zr": 4.08}, "how_its_cells_were_made": "The learned potential PET-MAD-S 1.6 cooled 6 melts of about 98 atoms (starting temperature 3700 to 4400 K) at 100 to 120 K/ps, with its pressure corrected to DFT's, to 45% of their starting temperature, and then to 300 K in a few ps. VASP, in r²SCAN+rVV10 without spin, then relaxed each glass's atoms and volume at 0 K. Springs kept the hot anions from pairing. So fast a quench leaves more disorder than a real glass has, and the composition may really crystallise or unmix.", "cell": "Number 4 of 6. One cell's values scatter about the glass's.", "atoms_in_the_cell": {"B": 22, "O": 61, "Si": 10, "Zr": 4}, "structure": {"method": "A learned potential's quench, last relaxed in r²SCAN+rVV10 by our DFT code.", "cubic_cell_side_angstrom": 10.992, "positions_angstrom": {"B": [[6.91, 10.88, 1.6], [4.04, 4.95, 7.54], [10.58, 2.13, 0.49], [8.61, 6.64, 1.26], [1.99, 9.05, 7.09], [7.42, 3.24, 4.5], [4.34, 6.75, 4.01], [2.19, 4.48, 5.79], [5.95, 4.87, 10.51], [9.35, 0.12, 1.56], [10.23, 10.52, 3.86], [6.16, 10.04, 5.15], [8.57, 10.47, 5.71], [7.34, 7.06, 7.16], [0.47, 10.12, 9.93], [3.21, 0.31, 2.01], [5.51, 7.77, 5.83], [1.59, 6.12, 0.1], [6.49, 1.04, 3.7], [10.76, 5.49, 7.64], [8.24, 4.96, 3.01], [5.68, 3.48, 8.65]], "O": [[7.29, 10.07, 5.92], [2.64, 8.07, 7.79], [6.34, 6.07, 10.05], [0.48, 1.08, 6.91], [0.95, 8.07, 3.17], [3.6, 1.57, 1.74], [5.12, 4.84, 0.64], [3.46, 2.91, 10.02], [9.03, 7.63, 2.07], [9.09, 5.48, 3.97], [3.44, 4.68, 6.36], [1.62, 6.99, 9.99], [2.1, 4.23, 2.29], [5.84, 10.14, 1.17], [10.31, 5.08, 8.87], [4.06, 0.36, 9.73], [6.78, 1.03, 2.37], [8.18, 10.46, 1.3], [1.78, 5.31, 4.79], [0.82, 2.99, 8.72], [0.91, 1.9, 0.65], [7.46, 3.87, 3.28], [4.41, 5.8, 2.98], [10.95, 9.5, 0.01], [0.98, 6.11, 7.53], [3.28, 7.59, 3.86], [1.45, 3.39, 6.19], [1.38, 4.7, 10.67], [3.41, 5.7, 8.51], [0.66, 9.32, 7.27], [10.08, 5.22, 6.49], [10.25, 10.45, 2.44], [5.31, 4.5, 7.81], [1.82, 10.07, 9.63], [6.1, 7.63, 7.06], [5.36, 2.18, 8.35], [5.85, 10.93, 4.19], [5.39, 7.5, 1.26], [0.64, 6.48, 1.15], [10.63, 10.8, 9.08], [5.17, 6.68, 5.08], [10.14, 3.22, 10.75], [8.98, 10.72, 4.41], [2.81, 10.43, 1.0], [9.37, 10.52, 6.8], [6.84, 8.57, 10.27], [3.1, 10.82, 3.28], [4.2, 8.91, 10.44], [8.05, 7.11, 8.33], [2.87, 1.69, 7.75], [7.97, 3.82, 5.61], [9.6, 1.32, 1.01], [2.95, 6.32, 0.93], [8.72, 6.82, 10.88], [7.86, 6.49, 6.04], [6.26, 3.72, 9.86], [2.67, 9.67, 6.1], [6.83, 2.02, 4.59], [0.36, 10.33, 4.52], [5.3, 8.99, 5.27], [8.14, 5.45, 1.74]], "Si": [[5.58, 8.8, 0.27], [0.16, 4.02, 9.76], [1.42, 2.3, 7.38], [3.92, 1.78, 8.98], [3.2, 10.2, 10.44], [8.78, 5.24, 5.57], [7.51, 7.15, 9.85], [10.81, 10.7, 7.46], [4.5, 6.15, 1.36], [2.15, 6.72, 8.5]], "Zr": [[1.91, 6.05, 2.97], [10.8, 8.31, 1.56], [2.57, 2.99, 0.84], [2.18, 9.43, 4.23]]}}, "density": {"method": "The volume that VASP's r²SCAN+rVV10 gave after the learned potential's quench.", "known_error": "It was 4% from the measured density (root mean square) in 45 oxide glasses and dense films.", "g_per_cm3": 2.33}, "thermal_conductivity": {"method": "Calculated by the harmonic theory of Allen and Feldman, in r²SCAN+rVV10 without spin, by our plane-wave PAW DFT code. That relaxed the cell's atoms again at its volume, to 0.003 eV/Å, and found its force constants by perturbation theory, at 500 eV and Γ. They were interpolated to 4×4×4 wavevectors, with the long-ranged forces of the Born charges. A mode's diffusivity sums its couplings to the others by the heat flux, and we gave that sum's delta function a Gaussian's standard deviation of 1.8 meV, which is four spacings of the lower half of the modes. The modes have Bose–Einstein statistics, and the structure is frozen at every temperature. Anharmonicity, the long free paths of sound waves, any electrons' heat and a film's interfaces are left out.", "known_error": "It usually reads low, and it failed its check on films. For about 55 bulk oxide glasses at room temperature, it gave a median 0.8 of the measured value, and 0.65 to 1.1 for eight in ten. About a quarter of those were measured as diffusivities, which we multiplied by our own heat capacities. For 19 oxide and nitride films the median was 0.8 too, but that range was 0.5 to 1.6, and it predicted the changes between one laboratory's films no better than assuming none. In–Zn and In–Ga–Zn oxides read 0.45 to 0.75, and no oxide of Hf or Zr could be checked. Other temperatures are nearly unchecked, and the cold values can be much lower still, as Si₃N₄'s was at 100 K.", "at_300_k_w_per_m_k": 0.602, "along_x_y_and_z_at_300_k_w_per_m_k": [0.447, 0.67, 0.689], "by_temperature_w_per_m_k": {"100 K": 0.316, "150 K": 0.418, "200 K": 0.494, "250 K": 0.553, "300 K": 0.602, "400 K": 0.677, "500 K": 0.731, "600 K": 0.771}}, "dielectric_response": {"method": "Perturbation theory in r²SCAN+rVV10 by our DFT code, on a shifted 2×2×2 mesh, with the ions' part from the harmonic modes at Γ. One soft mode can dominate that part in a cell.", "known_error": "These weren't themselves checked against measurements. In 356 oxide cells both constants were a median 2% above those of a method in VASP, whose static constant erred by about 25% against measured oxides. That one was 1.6 to 1.8 times too high for five of nine films with much La or Zr, and only 0.4 to 0.6 of the four highest measured constants, those of Nb₂O₅, SrTa₂O₆, LaLuO₃ and a bismuth borate.", "electronic_dielectric_constant": 2.35, "static_dielectric_constant": 4.48, "mean_born_charges_e": {"B": 2.31, "O": -1.65, "Si": 3.25, "Zr": 4.34}}, "run_times": ["r²SCAN+rVV10 relaxation, perturbation theory with a field and Allen–Feldman sums in our DFT code (97 atoms): 421 s on 16 vCPUs (AMD EPYC)."]}